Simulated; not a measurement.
{"formula": "TlTeF5", "space_group": "Pnma", "property": "effective masses", "method": {"name": "r²SCAN+rVV10 without spin–orbit coupling or phonons, as the bare bands' conductivity masses, averaged over each edge's carriers at 300 K", "program": "The DFT code and BoltzTraP2 26.3.1", "known_error": "In our tests against HSE06 with spin–orbit coupling, r²SCAN's mean masses were 8% off for the electrons of 12 semiconductors and 13% off for the holes of nine, which were mostly too light."}, "notes": ["The layers lie in the bc plane.", "A carrier's mass is the harmonic mean over directions.", "The distance to the next band is the least at one k-point, among the states within 0.1 eV of the edge.", "Spin–orbit coupling on its heavy atoms can change the masses markedly.", "Coordinates of k are in the reciprocal axes of the conventional cell.", "The remaining notes are on the crystal's structure and ground state.", "Without spin–orbit coupling, the gap in r²SCAN+rVV10 of a halide of Tl or Pb is typically about 10% too narrow.", "With spin–orbit coupling a gap in r²SCAN+rVV10 is usually too narrow, so it needn't be nearer the real one than the gap without."], "values": {"electron_mass_mₑ": 1.3, "electron_masses_by_direction_mₑ": {"along b": 0.75, "along c": 1.0, "along a": 18}, "electron_mass_within_layers_mₑ": 0.87, "electron_density_of_states_mass_mₑ": 2.3, "effective_density_of_conduction_states_at_300_K_per_cm3": 8.6e+19, "conduction_bottom_at": "zone-boundary point k = (0.5, 0, 0.5)", "distance_to_the_next_conduction_band_eV": 0.0, "hole_mass_mₑ": 2.8, "hole_masses_by_direction_mₑ": {"along b": 1.9, "along a": 3.3, "along c": 3.7}, "hole_mass_within_layers_mₑ": 2.5, "hole_density_of_states_mass_mₑ": 2.7, "effective_density_of_valence_states_at_300_K_per_cm3": 1.1e+20, "valence_top_at": "Γ", "distance_to_the_next_valence_band_eV": 0.0}, "structure": {"cell": {"a": 16.563, "b": 6.104, "c": 4.615}, "sites": [["Tl", "4c", 0.0596, 0.25, 0.1858], ["Te", "4c", 0.3336, 0.25, 0.0358], ["F", "4c", 0.4262, 0.25, 0.7856], ["F", "8d", 0.0965, 0.5147, 0.7086], ["F", "8d", 0.1991, 0.5294, 0.2464]], "relaxed_in": "r²SCAN+rVV10", "starting_structure": "a measured one from the Crystallography Open Database"}, "ground_state": {"method": "r²SCAN+rVV10", "program": "dft", "energy_above_hull_meV_per_atom": 0, "magnetic_order": "none"}, "notes_on_the_results": {"notes": ["Two bands meet at the conduction bottom.", "The remaining notes are on the crystal's structure and ground state.", "Its volume ends 7% smaller than in the measured structure from which it began. The calculation leaves out thermal and zero-point expansion."]}, "run_times": {"this_property": ["r²SCAN+rVV10 single point with band energies, 6 runs (28 atoms, 24 k-points): from 9 s (bands at 10 k-points) to 47 s (bands at 320 k-points) on 16 vCPUs (AMD EPYC), summing to 3.1 min.", "r²SCAN+rVV10 single point with band energies (28 atoms, 24 k-points, bands at 1 k-point): 19 s on 4 vCPUs (AMD EPYC).", "BoltzTraP2, band interpolation and Boltzmann transport (28 atoms, 8 bands, 399 irreducible k-points): 7 s on 4 vCPUs (Intel Xeon).", "Together these used 51 vCPU-minutes."]}}